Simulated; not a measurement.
{"formula": "LaO(NO3)", "space_group": "Pcca", "property": "band gap under pressure", "method": {"name": "r²SCAN+rVV10, from cells of slightly less and more volume with the shape and atoms relaxed, at 0 K", "program": "our DFT code", "known_error": "In our tests of r²SCAN on nine mostly stiff crystals without moments, the gap's dE/d ln V was on average 1.0 eV from the measured one and its dE/dP 7 meV per GPa, though a soft crystal's error per GPa can be many times that."}, "notes": ["Its molecules, chains or layers are only weakly bound to one another, so the modulus, and any slope per GPa, is rough.", "The remaining notes are on the crystal's structure and ground state.", "Only estimates put some other structures of this formula higher, so one may still be lower. They rest partly on a stored DFT result in VASP's r²SCAN+rVV10, shifted by a fit to the scale of our DFT code's r²SCAN+rVV10, and partly on a structure that a learned potential relaxed, and DFT didn't.", "The gap in r²SCAN+rVV10 is typically 20 to 30% too narrow, by our tests."], "values": {"gap_slope_with_pressure_meV_per_GPa": -64.0, "gap_slope_with_log_volume_eV": 4.01, "least_direct_gap_slope_with_log_volume_eV": 3.87, "hydrostatic_bulk_modulus_GPa": 62.7}, "structure": {"cell": {"a": 5.818, "b": 9.024, "c": 5.817}, "sites": [["La", "4c", 0, 0.1353, 0.25], ["N", "4c", 0, 0.6287, 0.25], ["O", "4c", 0, 0.4954, 0.25], ["O", "4d", 0.25, 0, 0.0107], ["O", "8f", 0.1303, 0.2965, 0.8835]], "relaxed_in": "r²SCAN+rVV10", "starting_structure": "a guess, made by putting other elements into another crystal's structure, and relaxing or resizing it with learned potentials"}, "ground_state": {"method": "r²SCAN+rVV10", "program": "our DFT code", "energy_above_hull_meV_per_atom": 0, "band_gap_eV": 3.34, "magnetic_order": "none"}, "notes_on_the_results": {"notes": ["With 2% less and more volume (steps of 0.02 in ln V), and the shape and atoms relaxed, the pressure changes by +1.39 and −1.12 GPa, which is a bulk modulus of 62.7 GPa. Each 1% of volume changes a by 0.11%, b by 0.76% and c by 0.12%.", "The r²SCAN+rVV10 gap changes by −84 meV when squeezed and by +77 meV when stretched, so dE/d ln V is 4.01 eV and dE/dP is −64.0 meV per GPa.", "The least direct gap changes by −81 meV when squeezed and by +74 meV when stretched, so its dE/d ln V is 3.87 eV and its dE/dP is −61.8 meV per GPa."]}, "run_times": {"this_property": ["Our DFT code, r²SCAN+rVV10 relaxation in a fixed cell, 6 runs (24 atoms, 150 k-points): from 10 s (1 step) to 30 s (5 steps) on 16 vCPUs (AMD EPYC), summing to 2.4 min.", "Our DFT code, r²SCAN+rVV10 single point with band energies, 3 runs (24 atoms, 36 k-points, bands at 48 k-points): 8 to 12 s each on 16 vCPUs (AMD EPYC), summing to 30 s.", "Together these used 46 vCPU-minutes."]}}